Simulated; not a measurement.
{"series": "A molecule breaks one of a surface atom's bonds (the etchant: Cl₂; the proton's relay: none; the surface: Ge(100)-(2×1), with one Br on each dimer atom; the site: 1; the atom's end groups at first: Br; the kind of bond: one to the solid; the earlier steps' gas: Br₂)", "what_changes": "the number of earlier steps on that atom", "about": "These values are gathered from the members' own records, and the series may have further members that aren't given here. A pair of members is compared in the methods that have both. The methods disagree on it if two put it in opposite orders, each by more than any stated margin, and it's otherwise too close to tell if one is within that margin. Signs are counted likewise. A percentage is null where the mean size is within the margin. Agreement between methods doesn't show that they're right.", "quantities": [{"quantity": "the adsorption energy, in eV", "methods_and_checks": ["Plane-wave PAW DFT on slabs in VASP 6.6.1, with no zero-point terms. A learned potential proposed the structures, r²SCAN+rVV10 converged them, and any other method is a single point on those. Where 17 saddles from the same search were set against experiments, mostly for small molecules on silicon and metals, r²SCAN+rVV10's energy from the gas was off by 0.38 eV on average (70% of their mean size), and too low in 16. Against seven measured activation energies of eliminations from silanes, halodisilanes and germanes in the gas, r²SCAN+rVV10 with zero-point terms was off by 0.18 eV on average (8%), and missed our mark on the changes between like reactions (0.28 eV off, or about 100% of their mean size). On those molecules ωB97M-V (7%) and CCSD(T) (5%) met our marks. The highest step of one atom's removal didn't predict the measured activation energies of eight whole etches of Si and SiO₂, and missed our mark. Three of those, all by halogens or their atoms, had a stage for which no path to a stable product was found, and the other five were off by 0.8 eV on average (about 80%). These checks, and any counts of repeated searches, are from calculations in our DFT code, another code. The quickest 26 of 28 steps that were searched afresh in both codes had the same sort of outcome, though in one a search found only a part of the path. Their r²SCAN+rVV10 barriers and other energies differed by a mean 0.018 eV (under 2%), and by at most 0.05 eV but for two reaction energies (0.13 and 0.28 eV), whose searches probably found different products. The other 2 weren't compared. RPBE has no dispersion term, so can put a state that dispersion binds, as it does a large adsorbed molecule, far too high. The methods' agreement is therefore also counted without it."], "members": [{"member": "0, (*Ge)₂(*GeBr)GeBr, bond to *GeBr (a dimer bond)", "note": "Its own record lists a doubt. A search for the etchant's first reaction there has a record of its own.", "r²SCAN+rVV10": -0.21, "HSE06-D3(BJ)": -0.22, "rev-vdW-DF2": -0.22, "RPBE": 0.11}, {"member": "1, (*Ge)₂GeBr₂, bond to *Ge (a back bond)", "note": "Its own record lists a doubt. A search for the etchant's first reaction there has a record of its own. One of its site's halogens bridges two atoms. Its layer is crowded, and the value includes that strain or its relief.", "r²SCAN+rVV10": -0.23, "HSE06-D3(BJ)": -0.24, "rev-vdW-DF2": -0.24, "RPBE": 0.16}], "agreement": {"margin": 0.03, "all methods but RPBE": {"on_each_member's_sign": {"agree": 2, "disagree": 0}, "on_each_pair's_order": {"agree": 0, "disagree": 0, "too_close_to_tell": 1}}, "all methods": {"on_each_member's_sign": {"agree": 0, "disagree": 2}, "on_each_pair's_order": {"agree": 0, "disagree": 0, "too_close_to_tell": 1}}, "HSE06-D3(BJ) against r²SCAN+rVV10": {"on_each_member's_sign": {"agree": 2, "disagree": 0}, "on_each_pair's_order": {"agree": 0, "disagree": 0, "too_close_to_tell": 1}, "mean_difference": -0.01, "mean_absolute_difference_as_percent_of_the_mean_size": 4.5, "mean_absolute_difference_in_changes_between_members_as_percent_of_their_mean_size": null}, "rev-vdW-DF2 against r²SCAN+rVV10": {"on_each_member's_sign": {"agree": 2, "disagree": 0}, "on_each_pair's_order": {"agree": 0, "disagree": 0, "too_close_to_tell": 1}, "mean_difference": -0.01, "mean_absolute_difference_as_percent_of_the_mean_size": 4.5, "mean_absolute_difference_in_changes_between_members_as_percent_of_their_mean_size": null}, "RPBE against r²SCAN+rVV10": {"on_each_member's_sign": {"agree": 0, "disagree": 2}, "on_each_pair's_order": {"agree": 0, "disagree": 0, "too_close_to_tell": 1}, "mean_difference": 0.355, "mean_absolute_difference_as_percent_of_the_mean_size": 161.4, "mean_absolute_difference_in_changes_between_members_as_percent_of_their_mean_size": null}}}, {"quantity": "the reaction energy, in eV", "methods_and_checks": ["Plane-wave PAW DFT on slabs in VASP 6.6.1, with no zero-point terms. A learned potential proposed the structures, r²SCAN+rVV10 converged them, and any other method is a single point on those. Where 17 saddles from the same search were set against experiments, mostly for small molecules on silicon and metals, r²SCAN+rVV10's energy from the gas was off by 0.38 eV on average (70% of their mean size), and too low in 16. Against seven measured activation energies of eliminations from silanes, halodisilanes and germanes in the gas, r²SCAN+rVV10 with zero-point terms was off by 0.18 eV on average (8%), and missed our mark on the changes between like reactions (0.28 eV off, or about 100% of their mean size). On those molecules ωB97M-V (7%) and CCSD(T) (5%) met our marks. The highest step of one atom's removal didn't predict the measured activation energies of eight whole etches of Si and SiO₂, and missed our mark. Three of those, all by halogens or their atoms, had a stage for which no path to a stable product was found, and the other five were off by 0.8 eV on average (about 80%). These checks, and any counts of repeated searches, are from calculations in our DFT code, another code. The quickest 26 of 28 steps that were searched afresh in both codes had the same sort of outcome, though in one a search found only a part of the path. Their r²SCAN+rVV10 barriers and other energies differed by a mean 0.018 eV (under 2%), and by at most 0.05 eV but for two reaction energies (0.13 and 0.28 eV), whose searches probably found different products. The other 2 weren't compared. RPBE has no dispersion term, so can put a state that dispersion binds, as it does a large adsorbed molecule, far too high. The methods' agreement is therefore also counted without it."], "members": [{"member": "0, (*Ge)₂(*GeBr)GeBr, bond to *GeBr (a dimer bond)", "note": "Its own record lists a doubt. A search for the etchant's first reaction there has a record of its own. It's to the lowest product found. The first search's product gives -1.16 eV in r²SCAN+rVV10. In the lowest product one of the etchant's atoms bridges two others.", "r²SCAN+rVV10": -1.29, "HSE06-D3(BJ)": -1.2, "rev-vdW-DF2": -1.32, "RPBE": 0.16}, {"member": "1, (*Ge)₂GeBr₂, bond to *Ge (a back bond)", "note": "Its own record lists a doubt. A search for the etchant's first reaction there has a record of its own. One of its site's halogens bridges two atoms. Its layer is crowded, and the value includes that strain or its relief. It's to the lowest product found. The first search's product gives -1.66 eV in r²SCAN+rVV10. The lowest product also has Ge49–Br82 formed, and Ge52–Br81 parted, which its energy includes.", "r²SCAN+rVV10": -2.13, "HSE06-D3(BJ)": -2.02, "rev-vdW-DF2": -1.86, "RPBE": -0.76}, {"member": "2, (*Ge)GeBr₃, bond to *Ge (a back bond)", "note": "Its own record lists a doubt. Earlier steps left its group in a pit, and the value includes the relief of any strain there. Its layer is crowded, and the value includes that strain or its relief.", "r²SCAN+rVV10": -3.69, "HSE06-D3(BJ)": -3.28, "rev-vdW-DF2": -3.16, "RPBE": -4.78}], "agreement": {"margin": 0.03, "all methods but RPBE": {"on_each_member's_sign": {"agree": 3, "disagree": 0}, "on_each_pair's_order": {"agree": 3, "disagree": 0}}, "all methods": {"on_each_member's_sign": {"agree": 2, "disagree": 1}, "on_each_pair's_order": {"agree": 3, "disagree": 0}}, "HSE06-D3(BJ) against r²SCAN+rVV10": {"on_each_member's_sign": {"agree": 3, "disagree": 0}, "on_each_pair's_order": {"agree": 3, "disagree": 0}, "mean_difference": 0.203, "mean_absolute_difference_as_percent_of_the_mean_size": 8.6, "mean_absolute_difference_in_changes_between_members_as_percent_of_their_mean_size": 13.3}, "rev-vdW-DF2 against r²SCAN+rVV10": {"on_each_member's_sign": {"agree": 3, "disagree": 0}, "on_each_pair's_order": {"agree": 3, "disagree": 0}, "mean_difference": 0.257, "mean_absolute_difference_as_percent_of_the_mean_size": 11.7, "mean_absolute_difference_in_changes_between_members_as_percent_of_their_mean_size": 23.3}, "RPBE against r²SCAN+rVV10": {"on_each_member's_sign": {"agree": 2, "disagree": 1}, "on_each_pair's_order": {"agree": 3, "disagree": 0}, "mean_difference": 0.577, "mean_absolute_difference_as_percent_of_the_mean_size": 55.0, "mean_absolute_difference_in_changes_between_members_as_percent_of_their_mean_size": 105.8}}}]}